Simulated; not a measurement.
{"formula": "Mn3FeO8", "space_group": "R-3m", "property": "orbital make-up of the electronic states", "method": {"name": "r²SCAN+U+rVV10 (U = 1.7 eV on Mn and 2.5 eV on Fe), with Löwdin's projections of the states", "program": "our DFT code", "known_error": "In our tests on eleven compounds of Cr to Ni, VASP's U, which acts on other orbitals than our DFT code's, gave the d states 1 to 9 points more of the valence edge, in one made the lowest empty state another band's, and moved the d states' centre up by up to 0.4 eV and the anion's p down by up to 0.6 in the five where those were compared, while another choice of orbitals often changes a share by 10 to 60% of itself."}, "notes": ["Our DFT code projects the states on free atoms' orbitals, made orthogonal by Löwdin's method, and our own script averages over energy, so counts and shares are approximate.", "A shell's centre is the mean energy of the middle 80% of its filled states, over all its element's atoms, and its marks are the means around their 10% and 90% points. Its count includes its share of the bonds, so a formally empty shell has one too.", "What a shell has below the lowest energy that is counted, as in the 2s bands of N, O and F, is left out, so its count can be short.", "Energies are from the valence-band top, and states are counted down to −12 eV. A shell may have gaps between its marks, so its centre is a mean and needn't be a level. Weight in a distant band can pull a mark far out, and the centre too.", "The U lowers the filled states of the shell that it acts on and raises the empty ones, so these figures depend on its size.", "The shares of the highest filled and the lowest empty state are means over any states that are degenerate with them. Those within 0.3 eV can differ, since a flatter band nearby can outweigh that state.", "The rest of the states lies in shells that aren't named, such as most elements' outer s, or in no orbital, as between the atoms. Most metals' empty p shells aren't projected on, so their neighbours' counts and shares take in part of that weight.", "The remaining notes are on the crystal's structure and ground state.", "In our tests on oxides, the gap in r²SCAN with a U missed measured ones by 0.5 eV on average, and was about as often too wide as too narrow.", "r²SCAN+U+rVV10 can choose the wrong magnetic order, or give one to a crystal that really has none."], "caution": "The crystal's structure or ground state is in some doubt; see the notes after the results.", "structure": {"cell": {"a": 5.709, "c": 13.243}, "sites": [["Mn", "9d", 0.5, 0, 0.5], ["Fe", "3b", 0, 0, 0.5], ["O", "6c", 0, 0, 0.238], ["O", "18h", 0.1675, 0.8325, 0.0951]], "relaxed_in": "r²SCAN+U+rVV10 (U = 1.7 eV on Mn and 2.5 eV on Fe)", "starting_structure": "a calculated one from the Alexandria database"}, "values": {"filled_shells": {"Mn 3d": {"electrons_per_atom": 4.8, "centre_eV": -4.06, "lower_mark_eV": -6.3, "upper_mark_eV": -1.6}, "Fe 3d": {"electrons_per_atom": 5.8, "centre_eV": -3.96, "lower_mark_eV": -6.4, "upper_mark_eV": -0.7}, "O 2p": {"electrons_per_atom": 4.8, "centre_eV": -3.11, "lower_mark_eV": -5.6, "upper_mark_eV": -0.9}}, "shares_within_0.3_eV_of_the_valence_band_top_percent": {"O 2p": 56, "Fe 3d": 38, "Mn 3d": 4, "the rest": 2}, "shares_within_0.3_eV_of_the_conduction_band_bottom_percent": {"O 2p": 44, "Fe 3d": 41, "Mn 3d": 8, "the rest": 6}, "shares_of_the_highest_filled_state_percent": {"Fe 3d": 56, "O 2p": 42, "Mn 3d": 1, "the rest": 1}, "shares_of_the_lowest_empty_state_percent": {"Fe 3d": 46, "O 2p": 41, "Mn 3d": 6, "the rest": 7}, "other_spins_edge_below_the_valence_band_top_eV": 0.24, "other_spins_edge_above_the_conduction_band_bottom_eV": 0.29, "top_and_bottom_have_opposite_spins": true}, "ground_state": {"method": "r²SCAN+U+rVV10", "program": "our DFT code", "energy_above_hull_meV_per_atom": 147, "magnetic_order": "ferromagnetic", "kind_of_order_is_decided_in_this_method": false}, "notes_on_the_results": {"notes": ["The remaining notes are on the crystal's structure and ground state.", "Another structure of this formula, one from the Materials Project in space group P6_3mc, lies 32 meV per atom below the crystal.", "The magnetic order is undecided, since the lowest states are too close to rank with confidence.", "The gap depends on the order: in r²SCAN+U+rVV10 and on the same k-points, another state, with opposed spins and no net moment, has a gap that is 0.23 eV wider.", "The electrons with a U may settle in several states, and this is the lowest that a search found in this cell."]}, "run_times": {"this_property": ["Our DFT code, r²SCAN+U+rVV10 single point with density of states (12 atoms, 6×6×6 k-mesh, 12×12×12 k-mesh for the density of states, spin-polarised): 56 s on 16 vCPUs (AMD EPYC)."]}}